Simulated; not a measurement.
{"material": "amorphous Ge₁₅Se₈₅", "family": "selector and phase-change alloys", "design": {"base": "Se", "second": "Ge", "second_percent": 15, "third": null, "third_percent": 0, "fourth": null, "fourth_percent": 0}, "nominal_atomic_percent": {"Ge": 15.0, "Se": 85.0}, "method": "One cell of this glass, which learned potentials quenched from the melt and DFT then relaxed. One cell's values scatter about the glass's. The melts were cooled under a load, which was chosen to bring six trial glasses near their measured densities. So fast a quench leaves more disorder than a real glass has, and the composition may really crystallise or unmix. VASP then calculated the cells in r²SCAN+rVV10 at one k-point, without spin. A cell counts as relaxed if no force is over 0.15 eV/Å. A learned potential proposes how the ions follow a strain or a field, and directions in which it slides are pinned. That can leave one cell's modulus a fifth too high. The moduli are Voigt's averages, an upper bound. Neighbours are counted within 0.4 Å of the sum of their covalent radii but not across four-membered rings, and their means are over the atoms. The mean bond length averages each kind of bond's median. The formation energy is from the elements' crystals and molecules, whose runs had their own cutoff and k-meshes, with no correction. The electrons' responses are plain r²SCAN's. The spectrum is of independent electrons on a finer mesh, with the empty bands raised by HSE06's shift. Tauc's line is fitted where α is 100,000 to 400,000 per cm. The index is at 1550 nm, from that spectrum alone. The index leaves out the defects' absorption, below the Tauc gap or under 0.25 eV in r²SCAN. A nearly gapless cell's index can be a fifth from the others'.", "check_against_measurements": {"summary": "Against measurements on chalcogenide films and glasses, this method's mean error, and its root-mean-square error in a change, were: density 3% low and 4% (32 cases, and 1 with no value); Young's modulus 14% low and 20% (32 cases); index 7% high and 11% (18 cases); dielectric constant κ 4% high and 24% (8 cases, and 2 with no value); Tauc gap 22% low and 29% (27 cases). Over amorphous materials of all sorts, they were 1% high and 2% for 50 bond lengths, and 1% high and 13% for 53 coordination numbers. Between like materials the Tauc gap did no better than predicting no change. There were too few cases to judge dielectric constant κ. No formation energy or thermal conductivity was compared.", "properties": {"density": {"bar": "met", "least_change_taken_as_resolved": "10%"}, "Young's modulus": {"bar": "missed, with an error in a change of 20%, against a bar of 13% and 44% for predicting no change", "least_change_taken_as_resolved": "22%"}, "refractive index": {"bar": "missed, with an error in a change of 11%, against a bar of 3.5% and 22% for predicting no change", "least_change_taken_as_resolved": "13%"}, "mean bond length": {"bar": "missed, with an error in a change of 2.7% among films, against a bar of 2% and 22% for predicting no change", "least_change_taken_as_resolved": "4%"}, "mean coordination number": {"bar": "missed, with an error in a change of 13% (15% among films), against a bar of 10% and 69% for predicting no change", "least_change_taken_as_resolved": "17%"}}, "failed": {"Tauc gap, between like materials": "an error in a change of 29%, against a bar of 9% and 24% for predicting no change"}}, "atoms_in_the_cell": {"Ge": 15, "Se": 85}, "density_g_per_cm3": 4.34, "youngs_modulus_gpa": 15.702, "mean_coordination": 2.3, "mean_bond_length_angstrom": 2.377, "formation_energy_ev_per_atom": -0.046, "static_dielectric_constant": 8.55, "refractive_index": 2.613, "tauc_gap_ev": 1.547, "bulk_modulus_gpa": 11.254, "shear_modulus_gpa": 6.194, "electronic_dielectric_constant": 6.797, "hse06_gap_between_levels_at_gamma_ev": 1.83, "failures": [], "structure_from_the_learned_potential": {"cubic_cell_side_angstrom": 14.427, "positions_angstrom": {"Ge": [[4.472, 5.692, 3.595], [6.675, 13.539, 1.124], [13.21, 10.078, 2.022], [10.065, 3.893, 10.428], [1.694, 13.745, 9.247], [3.284, 12.956, 6.438], [9.403, 7.669, 6.719], [3.262, 1.431, 11.617], [13.317, 3.627, 6.22], [12.915, 4.764, 3.135], [8.094, 10.423, 0.425], [5.492, 4.764, 0.797], [2.762, 4.114, 13.057], [7.363, 5.866, 9.035], [0.207, 11.085, 5.179]], "Se": [[12.936, 2.69, 8.354], [7.282, 3.613, 14.152], [13.253, 7.864, 1.19], [12.229, 6.36, 12.432], [12.076, 0.989, 2.482], [11.755, 4.437, 1.127], [2.151, 4.738, 6.378], [12.367, 11.766, 5.069], [3.313, 7.759, 10.724], [0.438, 2.21, 5.074], [10.34, 14.29, 3.506], [3.037, 9.258, 0.368], [13.698, 6.996, 3.383], [14.199, 13.221, 0.311], [5.744, 0.756, 2.594], [12.147, 4.662, 9.391], [2.316, 9.801, 11.356], [6.652, 8.898, 12.044], [2.178, 1.345, 8.063], [3.744, 3.895, 2.17], [0.922, 10.464, 3.007], [6.342, 6.409, 2.3], [2.712, 7.179, 1.371], [13.827, 13.389, 8.604], [1.057, 13.277, 5.659], [0.847, 9.441, 6.752], [8.647, 5.43, 7.101], [10.769, 0.326, 5.858], [14.391, 5.738, 6.264], [2.314, 3.464, 10.801], [6.958, 3.61, 4.28], [12.596, 11.516, 0.207], [11.484, 10.114, 3.67], [6.175, 9.151, 14.334], [3.533, 14.296, 2.832], [12.478, 7.993, 8.554], [9.802, 5.553, 1.922], [10.051, 9.084, 0.772], [6.83, 11.176, 11.456], [11.436, 3.967, 4.844], [10.448, 3.024, 12.586], [5.37, 4.611, 9.297], [8.761, 5.801, 10.951], [6.738, 8.204, 8.946], [4.128, 0.736, 6.784], [7.608, 11.707, 2.344], [12.737, 13.01, 10.684], [0.753, 4.964, 14.016], [4.533, 5.725, 13.265], [9.239, 6.923, 0.151], [8.616, 11.783, 12.873], [6.095, 3.198, 11.109], [14.003, 14.04, 2.467], [3.107, 6.696, 7.262], [4.656, 11.729, 4.972], [9.215, 2.176, 8.963], [8.443, 0.238, 0.007], [1.15, 9.281, 13.319], [8.95, 8.958, 8.679], [5.38, 1.058, 10.554], [11.201, 9.861, 11.901], [13.595, 10.035, 8.33], [1.812, 13.968, 11.589], [0.421, 3.354, 2.999], [9.269, 0.457, 10.578], [3.408, 1.985, 13.921], [3.631, 12.277, 1.564], [8.42, 2.244, 1.274], [11.722, 7.696, 6.317], [3.203, 12.029, 8.627], [11.203, 11.263, 10.06], [9.772, 12.889, 6.823], [6.739, 14.286, 5.373], [11.293, 0.956, 11.643], [8.503, 8.677, 4.751], [5.466, 10.083, 6.57], [13.106, 8.443, 11.559], [13.921, 4.889, 11.921], [7.812, 2.075, 5.696], [4.854, 12.962, 14.125], [2.821, 7.397, 3.751], [6.187, 8.444, 5.113], [5.284, 4.756, 5.612], [1.78, 6.799, 9.26], [7.609, 13.622, 7.474]]}}, "structure_relaxed_by_dft": {"cubic_cell_side_angstrom": 14.398, "positions_angstrom": {"Ge": [[4.401, 5.598, 3.623], [6.641, 13.519, 1.028], [13.223, 9.994, 2.024], [10.078, 4.014, 10.348], [1.72, 13.676, 9.229], [3.293, 12.925, 6.4], [9.345, 7.753, 6.643], [3.245, 1.414, 11.585], [13.319, 3.578, 6.249], [12.811, 4.716, 3.193], [8.149, 10.456, 0.405], [5.427, 4.699, 0.814], [2.738, 4.111, 13.051], [7.348, 5.922, 8.997], [0.259, 10.97, 5.201]], "Se": [[12.977, 2.647, 8.402], [7.213, 3.583, 14.124], [13.106, 7.755, 1.221], [12.189, 6.372, 12.449], [11.994, 0.957, 2.527], [11.61, 4.405, 1.189], [2.144, 4.701, 6.469], [12.384, 11.633, 5.156], [3.37, 7.685, 10.74], [0.437, 2.177, 5.047], [10.278, 14.18, 3.525], [3.211, 9.072, 0.518], [13.63, 6.931, 3.415], [14.267, 13.169, 0.414], [5.718, 0.756, 2.522], [12.236, 4.655, 9.402], [2.572, 9.793, 11.452], [6.666, 8.937, 12.0], [2.133, 1.319, 8.024], [3.721, 3.781, 2.202], [0.952, 10.385, 3.012], [6.221, 6.389, 2.285], [2.301, 7.173, 1.607], [13.813, 13.382, 8.568], [1.065, 13.194, 5.605], [0.959, 9.377, 6.818], [8.592, 5.51, 7.021], [10.696, 0.21, 5.89], [14.357, 5.715, 6.299], [2.304, 3.464, 10.781], [7.015, 3.645, 4.211], [12.736, 11.414, 0.156], [11.45, 10.145, 3.617], [6.226, 9.199, 14.296], [3.529, 14.236, 2.818], [12.438, 7.998, 8.551], [9.671, 5.562, 1.94], [10.112, 9.094, 0.729], [6.824, 11.208, 11.442], [11.389, 3.92, 4.94], [10.326, 3.089, 12.505], [5.358, 4.645, 9.338], [8.813, 5.958, 10.865], [6.611, 8.213, 8.848], [4.102, 0.746, 6.768], [7.565, 11.732, 2.322], [12.727, 12.965, 10.622], [0.761, 4.953, 14.076], [4.49, 5.731, 13.287], [9.191, 6.957, 0.164], [8.651, 11.822, 12.819], [6.1, 3.2, 11.105], [13.93, 13.976, 2.557], [3.153, 6.645, 7.306], [4.629, 11.716, 4.88], [9.202, 2.402, 8.818], [8.428, 0.247, 14.331], [1.373, 9.385, 13.405], [8.771, 9.093, 8.531], [5.38, 1.069, 10.523], [11.196, 9.859, 11.836], [13.637, 10.003, 8.34], [1.81, 13.898, 11.579], [0.353, 3.334, 2.971], [9.259, 0.568, 10.335], [3.37, 1.971, 13.893], [3.652, 12.209, 1.563], [8.429, 2.228, 1.24], [11.684, 7.747, 6.303], [3.261, 11.99, 8.598], [11.192, 11.221, 9.965], [9.687, 12.717, 6.804], [6.791, 14.279, 5.316], [11.182, 1.056, 11.546], [8.474, 8.741, 4.643], [5.343, 10.002, 6.444], [13.13, 8.446, 11.597], [13.874, 4.869, 11.992], [7.982, 2.051, 5.489], [4.779, 12.896, 14.044], [2.813, 7.36, 3.886], [6.143, 8.454, 4.929], [5.283, 4.657, 5.603], [1.767, 6.831, 9.267], [7.552, 13.569, 7.436]]}}, "run_times": ["melt and quench on a learned NEP in LAMMPS, and an anneal on PET-MAD-S 1.6, 6 runs (100 atoms): 834 to 2,710 s each on 4 vCPUs (AMD EPYC, Intel Xeon).", "r²SCAN+rVV10 relaxation in VASP, 6 runs (100 atoms): 252 to 1,054 s each on 16 vCPUs (AMD EPYC, Intel Xeon).", "r²SCAN response to a field in VASP, 4 runs (100 atoms): 1,170 to 2,705 s each on 16 vCPUs (AMD EPYC, Intel Xeon).", "r²SCAN+rVV10 force constants in VASP, 4 runs (100 atoms): 428 to 719 s each on 16 vCPUs (AMD EPYC, Intel Xeon).", "r²SCAN+rVV10 elastic constants in VASP, 6 runs (100 atoms): 674 to 1,394 s each on 16 vCPUs (AMD EPYC, Intel Xeon).", "HSE06 levels in VASP, 4 runs (100 atoms): 200 to 323 s each on 16 vCPUs (AMD EPYC).", "r²SCAN optical spectrum in VASP, 4 runs (100 atoms): 406 to 716 s each on 16 vCPUs (AMD EPYC, Intel Xeon)."]}